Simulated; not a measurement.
{"fragment": "RhF2", "formula": "RhF2", "face": "Rh(111)", "about": "Part of a network of reactions for the thermal atomic layer deposition of Rh on itself. The slab was cut from the crystal at rev-vdW-DF2's lattice (a = 3.811 Å), and is 6.6 Å thick, with its lowest 50% of atoms held. In rev-vdW-DF2's tests of this slab with Cl, CO and an adatom, a finer k-mesh than the energies' moved an energy of adsorption by up to 0.01 eV (0.6%), a wider cell (where the site was the same) by 0.04 eV (2.1%), and more held layers by 0.06 eV (3.0%), where the percentages are of those energies' mean size. The clean slab has no moment in rev-vdW-DF2, but r²SCAN+rVV10 has a magnetic state that is 3 meV an atom lower, which isn't used.", "method": "Plane-wave PAW DFT. rev-vdW-DF2 made the structures and vibrations, from starts that learned potentials proposed, and r²SCAN+rVV10, optB88-vdW and RPBE are single points on those structures. optB88-vdW is close kin to rev-vdW-DF2, so their agreement shows little, and RPBE has no dispersion, so it binds large fragments too weakly. A star marks what is adsorbed. Each fragment is alone in its cell on a clean face, where a film that grows is crowded and rough. Energies are electronic, with no zero-point energy unless they say so. The slab is Rh64, with its lowest 32 atoms held, in a cell of 1.01 nm² by 22.5 Å, with a dipole correction. Its k-mesh is 2×2 shifted for structures and 3×3 shifted for energies, which are extrapolated from a Gaussian smearing of 0.2 eV. Each energy had a search for lower electronic states. rev-vdW-DF2's also tested for a magnet, and the other methods have spin only where it found one. Free molecules and solids were relaxed in rev-vdW-DF2 too, in cells and meshes of their own, and each method has one cutoff for them and the slab. Atoms count as bonded within 1.22 times the sum of their covalent radii plus 0.1 Å, and hollows of different stacking aren't told apart. Wavenumbers are with the slab held still, so by the reduced mass the stretch of a bond to one of its atoms is too low, by up to about half where that atom is much the lighter.", "search": "The learned potential PET-MAD relaxed 112 starts, which were made by docking it at random sites. It then tried 64 changes to the lowest. Another learned potential relaxed 144 more starts. DFT relaxed 2 of the proposed structures.", "known_errors": ["Against 9 binding energies of H, O and small molecules on Ru, Rh and Ir, derived from measurements, the mean absolute error was 0.33 eV (29% of the mean size) in rev-vdW-DF2, 0.49 (43%) in r²SCAN+rVV10, 0.33 (29%) in optB88-vdW and 0.29 (25%) in RPBE. In rev-vdW-DF2, all of them were too strong. RPBE's error is mostly that of NH₃ and two alkanes, which it binds too weakly or not at all. In rev-vdW-DF2, 7 differences between them of over 0.2 eV (0.61 on average) were 25% off, and 100% had the right sign. So rev-vdW-DF2 missed our pass mark (0.2 eV and 25%, with differences under 50% off and 85% right in sign). Trends between faces are barely tested. No measured case had a halogen, a precursor or a large ligand, or was on Mo or a compound.", "In all 26 whole reactions that were checked against tabulated enthalpies (of metal halides, carbonyls and RuO₄), all four methods put the way from the gaseous precursor to the film too far uphill, by a mean 1.6 to 1.9 eV a molecule (47% to 57% of the mean size). Their spread doesn't show this error, and how it's shared among the steps is unknown.", "A random 75 early fragments were searched again, about three times as hard and from another seed. In rev-vdW-DF2 that found a state over 0.1 eV lower (3% of a mean formation energy) in 6 of them, by at most 0.8 eV. The larger ones among them had had about 50 to 65 starts on PET-MAD, where later ones have 112."], "first_starts_that_became_something_else_on_PET-MAD": {"RhF* + F*": 24}, "formation_energy_eV": {"reaction": "Rh(solid) + 2 HF(g) → RhF2* + H2(g)", "rev-vdW-DF2": 0.94, "r²SCAN+rVV10": 0.6, "optB88-vdW": 0.69, "RPBE": 1.37, "range": "0.77 eV, 86% of their mean size (0.34 eV without RPBE)", "signs": "agree"}, "in_rev-vdW-DF2": {"bonded": "Rh to 4 Rh; F to 1 Rh (×2)", "bonds_to_the_slab_Å": {"Rh1–Rh(s)": [2.48, 2.48, 3.12, 3.13], "F2–Rh(s)": [2.14], "F3–Rh(s)": [2.15]}, "own_bonds_Å": {"Rh1–F2": 2.0, "Rh1–F3": 1.99}, "bader_charge_e": -0.63, "bader_charges_e": {"Rh1": 0.59, "F2": -0.61, "F3": -0.61}, "work_function_eV": {"clean": 5.43, "with_it": 5.46}, "d_band_centre_of_the_bonded_atoms_when_clean_eV": -1.77, "largest_move_of_a_slab_atom_Å": 0.06, "wavenumbers_cm-1": "59 86 110 188 196 252 285 418 455", "poses_and_their_eV_above_it_on_the_structures_mesh": [["Rh to 4 Rh; F to 1 Rh (×2)", 0.0], ["Rh to 4 Rh; F to 1 Rh (×2)", 0.02]], "structure_Å": "Rh1 0.00 0.00 2.09; F2 0.00 2.00 2.16; F3 0.00 -1.99 2.16; Rh(s) 1.40 -0.01 0.04; Rh(s) 0.01 2.36 0.05; Rh(s) -1.39 -0.01 0.04; Rh(s) 0.01 -2.38 0.04"}, "run_times": ["a search for a fragment's poses with the learned potential PET-MAD (67 atoms): 339 s on 16 vCPUs (AMD EPYC).", "relaxations with a learned potential, and not DFT (67 atoms): 15 s on one shared H100.", "rev-vdW-DF2 relaxation of a slab, 3 runs (64 to 67 atoms): 27 to 181 s each on 16 vCPUs (AMD EPYC).", "rev-vdW-DF2 single point on a slab, with a search for lower electronic states, 3 runs (64 to 67 atoms): 21 to 370 s each on 16 vCPUs (AMD EPYC).", "r²SCAN+rVV10 single point on a slab, with a search for lower electronic states, 2 runs (64 to 67 atoms): 103 to 157 s each on 16 vCPUs (AMD EPYC).", "optB88-vdW single point on a slab, with a search for lower electronic states, 2 runs (64 to 67 atoms): 43 to 49 s each on 16 vCPUs (AMD EPYC).", "RPBE single point on a slab, with a search for lower electronic states, 2 runs (64 to 67 atoms): 26 to 48 s each on 16 vCPUs (AMD EPYC).", "rev-vdW-DF2 force constants of an adsorbate by finite differences in the DFT code (67 atoms): 413 s on 16 vCPUs (AMD EPYC)."]}